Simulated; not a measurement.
{"formula": "W2MoMn5B2", "space_group": "P4/mbm", "property": "relaxed structure and formation energy", "method": {"name": "r²SCAN", "program": "dft", "known_error": "On magnetic metals in our tests, it missed measured formation enthalpies by 0.08 eV per atom and volumes by 2% on average. Its competing phases and elements may have used any of our builds. Put on one zero, their energies agreed within 0.13 meV per atom in nine of ten, but about one magnetic run in fifty ended in another state."}, "notes": ["A learned potential took the relaxation's first steps, and DFT finished it. No distortion of lower symmetry was looked for, except any that an order of spins or orbitals brings, so the crystal may be unstable against one.", "The values with spin–orbit coupling rest on a further run, with no atom moved and the spins started along c. All the others leave it out.", "The hull is built from a list of measured and predicted phases of these elements, in the same method. Most of those were relaxed by a learned potential and then loosely by DFT, which in a few left the potential's cell as it was.", "In our tests the cohesive energies of 22 transition metals missed by 0.4 eV per atom on average, and a compound carries its elements' errors in proportion.", "The states at the Fermi level are averaged over about 0.1 eV.", "A label such as Mn1 counts that element's sites, in the structure's order.", "Our list of phases has no other structure of this formula, so none was compared.", "r²SCAN can give a metal moments that are too large, or that the real one lacks, and can choose the wrong order."], "caution": "Some of these results are doubtful; see the notes after them.", "values": {"formation_energy_eV_per_atom": -0.061, "energy_above_hull_meV_per_atom": 171, "cohesive_energy_eV_per_atom": 5.07, "band_gap_eV": 0.0, "states_at_fermi_level_per_eV_per_atom": 0.58, "unenhanced_sommerfeld_coefficient_mJ_per_K2_per_mol_of_atoms": 1.36, "density_g_per_cm3": 10.99, "volume_Å3_per_atom": 11.48, "magnetic_order": "antiferromagnetic", "kind_of_order_is_decided_in_this_method": false, "net_moment_μB_per_formula_unit": 0.0, "formation_energy_with_spin_orbit_eV_per_atom": -0.055, "band_gap_with_spin_orbit_eV": 0.0, "states_at_fermi_level_with_spin_orbit_per_eV_per_atom": 0.59, "dimensions_of_bonding": 3, "is_polar": false, "nearest_neighbours_Å": {"Mn–B": 2.12, "Mo–Mn": 2.5, "W–B": 2.52}, "neighbours": {"W": "3 B (2 at 2.52 and 1 at 2.53 Å), 10 Mn (2 at 2.61, 4 at 2.74 and 4 at 2.76 Å), 2 W at 3.15 Å and 2 Mo at 3.16 Å", "Mo": "8 Mn at 2.50 Å, 2 Mo at 3.15 Å and 4 W at 3.16 Å", "Mn1": "4 B at 2.12 Å, 4 Mn at 2.49 Å and 4 W at 2.61 Å", "Mn2": "2 B at 2.16 Å (94° apart), 4 Mn (1 at 2.49, 1 at 2.59 and 2 at 2.74 Å), 2 Mo at 2.50 Å and 4 W (2 at 2.74 and 2 at 2.76 Å)", "B": "6 Mn (2 at 2.12 and 4 at 2.16 Å) and 3 W (2 at 2.52 and 1 at 2.53 Å)"}, "lowest_mixture_of_other_formulas": [{"formula": "Mn", "share_of_atoms": 0.4}, {"formula": "Mo2MnB2", "space_group": "P4/mbm", "share_of_atoms": 0.25, "formation_energy_eV_per_atom": -0.499, "structure_is_from": "the Materials Project"}, {"formula": "W2MnB2", "space_group": "P4/mbm", "share_of_atoms": 0.25, "formation_energy_eV_per_atom": -0.431, "structure_is_from": "the Materials Project"}, {"formula": "W", "share_of_atoms": 0.1}], "energy_above_that_mixture_meV_per_atom": 171}, "structure": {"cell": {"a": 8.534, "c": 3.153}, "sites": [["W", "4g", 0.1723, 0.6723, 0], ["Mo", "2a", 0, 0, 0], ["Mn", "2c", 0, 0.5, 0.5], ["Mn", "8j", 0.0686, 0.2164, 0.5], ["B", "4g", 0.3823, 0.8823, 0]], "relaxed_in": "r²SCAN", "before_relaxation": {"source": "a calculated one from the Alexandria database", "space_group": "P4/mbm", "cell": {"a": 8.7, "c": 2.949}, "sites": [["W", "4g", 0.1764, 0.6764, 0], ["Mo", "2a", 0, 0, 0], ["Mn", "2c", 0, 0.5, 0.5], ["Mn", "8j", 0.0691, 0.2177, 0.5], ["B", "4g", 0.3793, 0.8793, 0]]}}, "notes_on_the_results": {"notes": ["The formation energy is relative to bcc W, bcc Mo, antiferromagnetic δ-Mn (lower in r²SCAN than its usual form) and α-rhombohedral B.", "The magnetic order is undecided, since the lowest states are too close to rank with confidence."]}, "run_times": {"relaxation_and_ground_state": ["The learned potential PET-OMat, first guess at the structure, which DFT may not use (20 atoms): 9 s on 4 vCPUs (Intel Xeon).", "r²SCAN single point, 14 runs (20 atoms): from 18 s (144 k-points, light settings) to 59 s (144 k-points, spin-polarised, light settings) on 4 vCPUs (Intel Xeon), summing to 10 min.", "r²SCAN single point, 69 runs (spin-polarised): from 11 s to 89 s (both of those: 20 atoms, 144 k-points, light settings) on 16 vCPUs, summing to 43 min.", "r²SCAN relaxation, 9 runs (20 atoms, spin-polarised): from 26 s (162 k-points, 4 steps) to 54 s (144 k-points, 7 steps) on 16 vCPUs (Intel Xeon), summing to 6.0 min.", "r²SCAN single point, 8 runs (spin-polarised, light settings): from 91 s (40 atoms, 72 k-points) to 9.7 min (20 atoms, 144 k-points) on 16 vCPUs, summing to 42 min.", "r²SCAN single point, 3 runs (20 atoms, spin-polarised, light settings): from 1.9 min to 2.2 min (both of those: 144 k-points) on 4 vCPUs (Intel Xeon), summing to 6.4 min.", "r²SCAN single point (40 atoms, 72 k-points, spin-polarised, light settings): 10 min on 32 vCPUs (Intel Xeon).", "r²SCAN single point with band energies (20 atoms, 352 k-points, bands at 290 k-points, spin-polarised): 62 s on 16 vCPUs (AMD EPYC).", "r²SCAN single point with density of states (20 atoms, 108 k-points, 864-point k-mesh for the density of states, spin-polarised): 52 s on 16 vCPUs (Intel Xeon).", "r²SCAN+SOC single point with density of states (20 atoms, 108 k-points, 864-point k-mesh for the density of states): 3.5 min on 16 vCPUs (Intel Xeon).", "Together these used 32 vCPU-hours."]}}